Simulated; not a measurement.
{"formula": "K2Cu2NpSe4", "space_group": "C2/m", "property": "band gap", "method": {"name": "HSE06, without phonons or spin–orbit coupling", "program": "dft", "known_error": "We have no test on such magnets, and in our tests on four magnetic dioxides of actinides HSE06 missed the measured gap by 0.3 eV on average."}, "notes": ["Whether the gap is direct is judged in the zone of the magnetic cell, which is twice as large as the crystal's primitive cell and folds its bands.", "HSE06 with spin–orbit coupling isn't set up here for magnets.", "Spin–orbit coupling, which is left out, splits a partly filled f shell, and may change this gap markedly.", "The remaining notes are on the crystal's structure and ground state.", "A partly filled 5f shell has several states in r²SCAN, and a calculation can end in one that is up to 0.1 eV per atom above the lowest, with another gap and another ranking of the magnetic orders.", "The ground state's moments on neptunium are the spins alone, without the orbital moments that spin–orbit coupling brings. The real moments on neptunium, and their order, may be quite different, or they may vanish.", "r²SCAN puts the filled 5f levels of neptunium too high and the empty ones too low, so the real gap may be much wider than r²SCAN's.", "r²SCAN+rVV10 can choose the wrong magnetic order, or give one to a crystal that really has none."], "caution": "The crystal's structure or ground state is in some doubt; see the notes after the results.", "values": {"band_gap_eV": 1.22, "gap_type": "indirect", "least_direct_gap_eV": 1.41, "band_gap_with_spin_orbit_eV": null}, "structure": {"cell": {"a": 14.753, "b": 4.066, "c": 7.793, "beta": 109.86}, "sites": [["K", "4i", 0.1354, 0, 0.5627], ["Cu", "4i", 0.3174, 0, 0.0113], ["Np", "2a", 0, 0, 0], ["Se", "4i", 0.2011, 0, 0.1812], ["Se", "4i", 0.4788, 0, 0.2396]], "relaxed_in": "r²SCAN+rVV10", "starting_structure": "a calculated one from the Alexandria database"}, "ground_state": {"method": "r²SCAN+rVV10", "program": "dft", "energy_above_hull_meV_per_atom": 0, "band_gap_eV": 0.44, "magnetic_order": "antiferromagnetic", "kind_of_order_is_decided_in_this_method": false}, "notes_on_the_results": {"notes": ["The remaining notes are on the crystal's structure and ground state.", "The magnetic order is undecided, since the lowest states are too close to rank with confidence.", "The gap depends on the order: in r²SCAN+rVV10 and on the same k-points, another state, with a net moment of 3.0 μB per formula unit, has a gap that is 0.10 eV narrower."]}, "run_times": {"this_property": ["HSE06 single point with band energies, 2 runs (18 atoms, 18 k-points, bands at 9 k-points, spin-polarised): 31 to 36 min each on 16 vCPUs (Intel Xeon).", "PBEsol+U single point, 2 runs (18 atoms, 6 k-points, spin-polarised): 26 s to 5.1 min each on 4 vCPUs (Intel Xeon).", "PBEsol+U search for the lowest filling of the orbitals (18 atoms, 6 k-points, spin-polarised, light settings): 5.9 min on 4 vCPUs (Intel Xeon).", "Together these used 19 vCPU-hours."]}}